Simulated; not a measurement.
{"formula": "Sr2ZnSn3", "space_group": "Cm", "property": "plasma frequency and Fermi velocity", "method": {"name": "r²SCAN", "program": "The DFT code and BoltzTraP2 26.3.1", "known_error": "In our tests on 28 metals, its plasma frequencies missed the measured ones by 13% in the median and were mostly too high, most of all in the magnets Fe and FeSn, at 1.7 and 2.6 times the measured."}, "notes": ["BoltzTraP2 interpolated the bands from 852 irreducible k-points. The sums over the Fermi surface are at 300 K, without spin–orbit coupling. The plasma frequency is Drude's, unscreened. All electrons are taken to have one mean free path λ, which isn't calculated. Correlations that make electrons heavier are left out."], "caution": "The crystal's structure or ground state is in some doubt; see the notes after the results.", "values": {"plasma_frequency_eV": 1.94, "rms_fermi_velocity_1e5_m_per_s": 4.04, "resistivity_times_mean_free_path_1e-16_ohm_m2": 57.8, "lowest_plasma_frequency_eV": 1.41, "highest_plasma_frequency_eV": 2.21, "resistivity_times_mean_free_path_along_best_axis_1e-16_ohm_m2": 45.4, "resistivity_times_mean_free_path_along_worst_axis_1e-16_ohm_m2": 96.4}, "structure": {"cell": {"a": 12.696, "b": 4.645, "c": 8.009, "beta": 129.12}, "sites": [["Sr", "2a", 0, 0, 0], ["Sr", "2a", 0.4886, 0, 0.4774], ["Zn", "2a", 0.2223, 0, 0.5418], ["Sn", "2a", 0.2787, 0, 0.9189], ["Sn", "2a", 0.7653, 0, 0.4418], ["Sn", "2a", 0.6946, 0, 0.0211]], "relaxed_in": "r²SCAN", "starting_structure": "a calculated one from the Alexandria database"}, "ground_state": {"method": "r²SCAN", "program": "dft", "energy_above_hull_meV_per_atom": 50, "magnetic_order": "none"}, "notes_on_the_results": {"notes": ["The plasma frequency is 2.21 eV along b, 2.10 at 19° from a and 1.41 at 19° from the normal to the ab plane, with a root mean square of 1.94. On their own k-mesh, these sums have 0.27 states per eV and atom at the Fermi level.", "The resistivity times λ is 45.4 × 10⁻¹⁶ Ω m² along b, 51.4 at 7° from [10−1] and 96.4 at 24° from the normal to the bc plane, with a harmonic mean of 57.8.", "The remaining notes are on the crystal's structure and ground state.", "The crystal's relaxation moved far from the starting structure."]}, "run_times": {"this_property": ["r²SCAN single point with band energies (6 atoms, 240 k-points, bands at 116 k-points): 43 s on 4 vCPUs (Intel Xeon).", "r²SCAN single point with band energies, 4 runs (6 atoms, 240 k-points): from 17 s (bands at 314 k-points) to 41 s (bands at 852 k-points) on 16 vCPUs (Intel Xeon), summing to 1.9 min.", "BoltzTraP2, band interpolation and Boltzmann transport, 3 runs (6 atoms, 4 bands): from 3 s (116 irreducible k-points) to 5 s (852 irreducible k-points) on 4 vCPUs (AMD EPYC), summing to 11 s.", "Together these used 34 vCPU-minutes."]}}